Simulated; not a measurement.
{"formula": "ZnS", "space_group": "F-43m", "property": "a dopant's or impurity's charge states, levels and formation energy", "of": {"defect": "Si on Zn's site"}, "series": ["Guests on Zn's site in ZnS (F-43m)", "Si on Zn's site in different crystals"], "results": {"r²SCAN": {"method": {"name": "r²SCAN supercell at one k-point, searched from several starting structures in PBEsol, corrected for its size, and set against HSE06's band edges, with the energies of the states that are stable or nearly so from a larger supercell of 128 atoms", "program": "VASP 6.6.1 for the supercells and the alignment of the band edges, and our DFT code for the host's permittivities, gap in HSE06 and competing phases, with our own scripts for the search, the relaxations and the size correction", "known_error": "As it's run here, against 16 measured levels of s and p elements on a site (12 in Si or Ge), this method was 0.09 eV off on average, or 7% of the gap (34% at worst), where guessing mid-gap is 31% off. That passed our mark. It gave no value for 2 more. The tests of the method as it's run here weren't blind: the calculation, and our rules for which values count, were refined after results on those cases had been seen, though nothing was fitted to them. Formation energies were checked only for 8 interstitial 3d metals in Si, and were 0.43 eV (16%) from measured ones on average, and mostly too low.", "formation_energies": "They are VASP's, all lowered by 0.01 eV, which is our DFT code's difference from it on single points at a charge of +2, each with its own elements. That is because VASP's PAW files here are lighter."}, "values": {"host_band_gap_in_HSE06_eV": 3.38, "stable_charges": [2, 0], "further_charges_may_be_stable": true, "transition_levels": [{"charges": "+2/0", "above_valence_band_eV": 2.32, "below_conduction_band_eV": 1.05}], "formation_energy_with_fermi_level_at_valence_band_top_eV": {"+2": -2.03, "+1": 0.39, "0": 2.61, "-1": 6.06, "-2": 9.69}, "formation_energy_with_fermi_level_in_mid_gap_eV": 1.35, "growth_for_these_energies": {"favours_the_defect": "most", "chemical_potentials_from_elements_at_0_K_eV": {"Si": 0.0, "Zn": -0.83}, "in_equilibrium_with": ["elemental Si", "solid SiS₂ from the Materials Project"]}, "capture_of_a_carrier": {"charge_before": 0, "captures": "hole", "zero_phonon_line_eV": 2.23, "relaxation_energy_eV": 1.33, "mean_phonon_energy_meV": 25, "huang_rhys_factor": 53.9, "classical_barrier_to_nonradiative_capture_eV": 0.15, "emission_peak_if_radiative_eV": 0.89, "emission_width_at_300_K_eV": 0.64}}, "bader_charges": {"method": "Bader's partition of r²SCAN's density in our DFT code, on VASP's structures and spins, in units of e. They are usually much smaller than formal charges.", "by_the_cell's_charge": {"+2": {"guest": 2.67, "atom_that_it_replaces": 0.97, "nearest_neighbours": [{"element": "S", "count": 4, "mean_charge": -1.17, "in_the_perfect_crystal": -0.97}]}, "0": {"guest": 1.25, "atom_that_it_replaces": 0.97, "nearest_neighbours": [{"element": "S", "count": 3, "mean_charge": -1.07, "in_the_perfect_crystal": -0.97}]}}}, "second_code": {"method": "Our DFT code repeated the stable states in r²SCAN as single points on VASP's structures and spins, with its own PAW files and its own energies of the elements. It then searched each for a lower electronic state, with the spin free and the atoms held. The structures, the band edges, any change in a larger supercell and any hydrogen-like estimate are taken from the first calculation, so those aren't checked.", "levels_above_valence_band": {"(+2/0)": {"VASP_eV": 2.32, "dft_eV": 2.33, "difference_as_percent_of_the_gap": 0.2}}, "formation_energy_from_the_elements_in_mid_gap": {"VASP_eV": 2.19, "dft_eV": 2.18, "difference_as_percent": -0.4}, "search_by_charge": {"+2": "It found no state more than 0.05 eV lower.", "0": "It found no state more than 0.05 eV lower."}}, "g0w0": {"method": "Our DFT code ran G₀W₀ from r²SCAN, without spin–orbit coupling, on the host's own cell, with a k-mesh of 4×4×4, and on the defect's closed shells, with the supercell's 54 sites and one k-point. A closed shell's quasiparticle gives the level with the atoms held, and our own code corrects that for the cell's size, taking its charge as a point. VASP's energy of the relaxation that follows is added where an electron leaves, and subtracted where one arrives. A level that takes several electrons at once is the mean of its steps. These levels weren't converged in the cell's size or checked against measurements, and a d or f level can depend strongly on the functional from which G₀W₀ starts.", "host's_gap_eV": 3.76, "levels": {"(+2/0)": {"r²SCAN's_level_as_percent_of_HSE06's_gap": 69, "G₀W₀'s_level_above_its_valence_band_eV": 2.58, "as_percent_of_its_gap": 69, "steps": [{"from_charge": 2, "to_charge": 1, "G₀W₀'s_level_with_the_atoms_held_eV": 3.38, "r²SCAN's_relaxation_energy_eV": 0.72, "change_in_a_larger_supercell_eV": 0.1}, {"from_charge": 0, "to_charge": 1, "G₀W₀'s_level_with_the_atoms_held_eV": 1.15, "r²SCAN's_relaxation_energy_eV": 1.33, "change_in_a_larger_supercell_eV": -0.07}]}}}}, "HSE06": {"method": {"name": "HSE06 supercell at one k-point, with the atoms relaxed from where r²SCAN left them after a search in PBEsol, and corrected for its size, with r²SCAN's changes of energy in a larger supercell of 128 atoms", "program": "Our DFT code, after the semilocal runs in VASP 6.6.1, with our own scripts for the search, the relaxations and the size correction", "known_error": "As it's run here, against 18 measured levels of s and p elements on a site (13 in Si or Ge), this method was 0.08 eV off on average, or 9% of the gap (36% at worst), and mostly too high, where guessing mid-gap is 32% off. That passed our mark. The tests of the method as it's run here weren't blind: the calculation, and our rules for which values count, were refined after results on those cases had been seen, though nothing was fitted to them."}, "values": {"host_band_gap_eV": 3.38, "stable_charges": [2, 0], "transition_levels": [{"charges": "+2/0", "above_valence_band_eV": 2.39, "below_conduction_band_eV": 0.98}]}}, "DD-RSH-CAM": {"method": {"name": "DD-RSH-CAM supercell at one k-point, with the atoms relaxed from where r²SCAN left them after a search in PBEsol, and corrected for its size, with r²SCAN's changes of energy in a larger supercell of 128 atoms", "program": "Our DFT code, after the semilocal runs in VASP 6.6.1, with our own scripts for the search, the relaxations and the size correction", "known_error": "As it's run here, against 16 measured levels of s and p elements on a site (13 in Si or Ge), this method was 0.10 eV off on average, or 10% of the gap (42% at worst), and mostly too high, where guessing mid-gap is 31% off. That passed our mark. It gave no value for 2 more. The tests of the method as it's run here weren't blind: the calculation, and our rules for which values count, were refined after results on those cases had been seen, though nothing was fitted to them."}, "values": {"host_band_gap_eV": 4.09, "stable_charges": [2, 0, -1], "transition_levels": [{"charges": "+2/0", "above_valence_band_eV": 2.87, "below_conduction_band_eV": 1.22}, {"charges": "0/-1", "above_valence_band_eV": 4.06, "below_conduction_band_eV": 0.04}]}}}, "formation_energy_from_the_elements_in_mid_gap": {"about": "The guest comes from its element at 0 K, and any atom that it replaces returns to its own, so no compound limits their chemical potentials. The Fermi level is in the middle of HSE06's gap, and each method has its own lowest charge there. The elements have r²SCAN's structures and magnetic orders in each method, but for weak moments and moves worth under 0.05 eV, and any change that r²SCAN found in a larger supercell is added in each. Unless it's noted otherwise, the r²SCAN and rev-vdW-DF2 values are VASP's, shifted by our DFT code's difference from it on single points in r²SCAN. The HSE06 value comes from the same code and supercells as its levels, with no dispersion forces. The rev-vdW-DF2 value comes from single points in VASP on r²SCAN's structures and spins, at each charge within 0.5 eV of the lowest in r²SCAN. HSE06's and rev-vdW-DF2's formation energies haven't been checked against measurements.", "r²SCAN": {"program": "VASP, shifted towards our DFT code", "charge": 2, "energy_eV": 2.18}, "HSE06": {"program": "our DFT code", "charge": 2, "energy_eV": 2.1, "by_charge_with_fermi_level_at_valence_band_top_eV": {"+2": -1.28, "0": 3.5}}, "rev-vdW-DF2": {"program": "VASP, shifted towards our DFT code", "charge": 2, "energy_eV": 2.0}, "agreement": {"on_the_sign": "they agree", "spread_eV": 0.18, "spread_as_percent_of_the_mean_size": 9}}, "explaining_quantities": {"about": "These are for the first supercell, and the charges that came out stable, except those whose energy is only an estimate. Each functional relaxes from the last one's structure, and stops once it's predicted to gain under 8 meV more (16 in r²SCAN, after its first step), so distances may be a few hundredths of an Å off its own minimum, or still the last one's. One k-point can split bonds that should be equal, by as much as 6% for a soft centre in a narrow gap, and so a splitting of that size doesn't show a real distortion. A guest's move off its site may be false too. Orbitals are Kohn–Sham ones at the supercell's one k-point, which misses the band edges, and count from that functional's own valence-band top with no correction for the cell's charge, so they aren't transition levels. The nearest atoms needn't all be bonded.", "host_band_edges_on_r²SCAN's_structure_with_the_mean_potentials_aligned": {"r²SCAN": {"valence_band_top_eV": 0.0, "conduction_band_bottom_eV": 2.7}, "HSE06": {"valence_band_top_eV": -0.45, "conduction_band_bottom_eV": 2.92}}, "host_static_permittivity_in_r²SCAN_principal_values": [8.5, 8.5, 8.5], "r²SCAN": {"moments_and_shares": "within VASP's atomic spheres", "nearest_atoms_of_the_replaced_atom_Å": {"S": [2.33, 2.33, 2.34, 2.34]}, "by_charge": {"+2": {"nearest_atoms_Å": {"S": [2.16, 2.16, 2.17, 2.17]}, "guest_off_its_site_Å": 0.0, "largest_move_of_a_host_atom_Å": 0.17, "the_cell's_moment_μB": 0, "highest_filled_orbital": {"eV": -0.19, "percent_on_the_guest": 0}, "lowest_empty_orbital": {"eV": 2.94, "percent_on_the_guest": 25}}, "0": {"nearest_atoms_Å": {"S": [2.29, 2.31, 2.32], "Zn": [2.86, 2.87]}, "guest_off_its_site_Å": 1.38, "largest_move_of_a_host_atom_Å": 0.15, "the_cell's_moment_μB": 0, "highest_filled_orbital": {"eV": 0.92, "percent_on_the_guest": 33}, "lowest_empty_orbital": {"eV": 3.23, "percent_on_the_guest": 35}}}}, "HSE06": {"moments_and_shares": "Hirshfeld's and Voronoi's, in our DFT code", "nearest_atoms_of_the_replaced_atom_Å": {"S": [2.33, 2.33, 2.34, 2.34]}, "by_charge": {"+2": {"no_atom_moved_in_this_functional": true, "nearest_atoms_Å": {"S": [2.16, 2.16, 2.17, 2.17]}, "guest_off_its_site_Å": 0.0, "largest_move_of_a_host_atom_Å": 0.17, "the_cell's_moment_μB": 0, "highest_filled_orbital": {"eV": -0.23, "percent_on_the_guest": 0}, "lowest_empty_orbital": {"eV": 3.68, "percent_on_the_guest": 18}}, "0": {"nearest_atoms_Å": {"S": [2.28, 2.3, 2.3], "Zn": [2.85]}, "largest_move_of_a_host_atom_Å": 0.19, "the_cell's_moment_μB": 0, "highest_filled_orbital": {"eV": 1.09, "percent_on_the_guest": 35}, "lowest_empty_orbital": {"eV": 3.99, "percent_on_the_guest": 29}}}}, "DD-RSH-CAM": {"moments_and_shares": "Hirshfeld's and Voronoi's, in our DFT code", "nearest_atoms_of_the_replaced_atom_Å": {"S": [2.33, 2.33, 2.34, 2.34]}, "by_charge": {"+2": {"nearest_atoms_Å": {"S": [2.14, 2.14, 2.14, 2.14]}, "guest_off_its_site_Å": 0.02, "largest_move_of_a_host_atom_Å": 0.2, "the_cell's_moment_μB": 0, "highest_filled_orbital": {"eV": -0.23, "percent_on_the_guest": 0}, "lowest_empty_orbital": {"eV": 4.39, "percent_on_the_guest": 17}}, "0": {"nearest_atoms_Å": {"S": [2.26, 2.28, 2.28], "Zn": [2.85]}, "largest_move_of_a_host_atom_Å": 0.2, "the_cell's_moment_μB": 0, "highest_filled_orbital": {"eV": 1.33, "percent_on_the_guest": 36}, "lowest_empty_orbital": {"eV": 4.73, "percent_on_the_guest": 28}}, "-1": {"nearest_atoms_Å": {"S": [2.38, 2.42, 2.43], "Zn": [2.96, 2.97]}, "guest_off_its_site_Å": 1.03, "largest_move_of_a_host_atom_Å": 0.31, "the_cell's_moment_μB": 1, "moment_on_the_guest_μB": 0.47, "highest_filled_orbital": {"eV": 3.1, "percent_on_the_guest": 45}, "lowest_empty_orbital": {"eV": 5.03, "percent_on_the_guest": 24}}}}}, "structure": {"host": {"relaxed_in": "r²SCAN", "relaxed_by": "our DFT code", "cell": {"a": 5.39}, "sites": [["Zn", "4a", 0, 0, 0], ["S", "4c", 0.25, 0.25, 0.25]], "starting_structure": "a measured one from the Crystallography Open Database"}, "defect_in_r²SCAN": {"supercell_vectors_Å": [[-8.085, 0.0, 8.085], [0.0, 8.085, 8.085], [-8.085, 8.085, 0.0]], "the_16_nearest_atoms_from_the_guest_by_charge_Å": {"+2": [["S", -1.26, 1.24, -1.25], ["S", 1.25, 1.24, 1.26], ["S", 1.25, -1.26, -1.25], ["S", -1.25, -1.26, 1.25], ["Zn", 2.72, -2.73, 0.07], ["Zn", 2.73, -0.06, 2.73], ["Zn", -0.07, -2.73, -2.73], ["Zn", 0.06, -2.73, 2.73], ["Zn", -2.73, -2.73, -0.07], ["Zn", 0.06, 2.73, -2.73], ["Zn", -2.74, 0.07, 2.73], ["Zn", 2.73, 0.08, -2.74], ["Zn", -2.74, -0.06, -2.73], ["Zn", 2.73, 2.74, -0.07], ["Zn", -0.07, 2.74, 2.74], ["Zn", -2.75, 2.74, 0.07]], "0": [["S", -0.54, 2.16, -0.53], ["S", 2.17, -0.54, -0.59], ["S", -0.59, -0.54, 2.17], ["Zn", -1.94, 0.8, -1.94], ["Zn", 0.77, -1.94, -1.96], ["Zn", -1.96, -1.94, 0.78], ["S", -0.56, -3.28, -0.56], ["S", -0.56, -0.55, -3.3], ["S", -3.29, -0.55, -0.56], ["S", 2.05, 2.07, 2.05], ["Zn", 3.5, -1.88, 0.81], ["Zn", 0.81, -1.88, 3.5], ["Zn", 3.52, 0.86, -1.91], ["Zn", -1.91, 0.86, 3.52], ["Zn", 0.84, 3.53, -1.91], ["Zn", -1.92, 3.53, 0.84]]}}}, "notes": {"on all the methods": ["Charges from +2 to −4 were calculated, in a supercell of 54 atoms whose images lie 11.4 Å apart. There, at one mean-value k-point, away from Γ, VASP relaxed 80 defect structures with PBEsol, and then, with r²SCAN, the best at each charge that the defect held. A relaxation stops, often at its first step in the second functional, once it is predicted to gain under 4 meV more in the first or 8 meV in the second (16 after its first step), and that gain is counted. One that runs out of steps may have up to 50 meV left. The size correction (after Kumagai and Oba) uses a static permittivity of 8.5. Of the structures in PBEsol, 36 began from random distortions, at charges of +2, +1, 0, −1 and −2. Where PBEsol left other forms near the best there, the lowest few were relaxed in r²SCAN too. Last, 13 in PBEsol began from the best structure of a nearby charge. That stage found no clearly lower state that is counted. Since the first supercell's size can decide between close structures, three more of them, at charges of 0 and −1, were relaxed in r²SCAN in a larger one too. For the charge 0 such a structure lies 0.11 eV (3% of HSE06's gap) below the earlier choice there, and 0.03 eV below it in the first supercell. It takes that one's place in both cells. A structure that was replaced didn't go on to the hybrids, in which it could be the lower.", "At a charge of −4 at least one starting structure didn't settle, or moved atoms too far out for this cell, and is left out.", "Only the nearest neighbours are listed, so longer bonds may be left out.", "Every value leaves out spin–orbit coupling, which in r²SCAN narrows the host's gap by 0.02 eV (1%).", "The host was relaxed with its symmetry kept. On a coarser k-mesh that both codes took, VASP's gap with the supercell's PAW files differs from our DFT code's in HSE06 by −0.023 eV (−0.7%), and in DD-RSH-CAM by −0.018 eV (−0.4%).", "DD-RSH-CAM's share of exact exchange comes from the electronic permittivity in r²SCAN, and wasn't made self-consistent. Fitted to the screening in the random-phase approximation on r²SCAN's bands, its inverse range is 1.30 Å⁻¹.", "The search can still miss a lower structure. In 91 settled defects of a random sample, twelve further random starting structures at each charge that they held lowered the least energy at some Fermi level by over 0.1 eV in 11, in r²SCAN's first supercell. The median of those falls was 0.4 eV (17% of the gap), and the largest 1.9 eV. Counting unstable charges too, 27 of 424 states fell by over 0.1 eV. This record's values include no such further random structures.", "To scale any error here, 0.1 eV is 3% of this crystal's gap in HSE06. The tests and other runs of ours that the methods' notes cite mostly used earlier builds of the programs."], "on r²SCAN": ["Aligned by the mean electrostatic potential, HSE06's valence-band top lies 0.45 eV below r²SCAN's, and its conduction-band bottom 0.22 eV above r²SCAN's, whose gap is 2.70 eV with the supercell's settings. Unless it is said below, a deep level stays put while those edges move, so its depth changes by that edge's shift.", "With r²SCAN, VASP also relaxed the states that are stable or nearly so in a larger supercell, of 128 atoms whose images lie 15.2 Å apart, and corrected them likewise. That changed their energies by −0.02 eV at +2, +0.07 eV at +1, +0.01 eV at 0, +0.02 eV at −1 and +0.39 eV at −2. The results include those changes, while the structures and the relaxation that follows a capture are the first cell's. Any other charge takes the change of the nearest one that was repeated, or of that one's earlier structure where the larger cell chose another. Counting from the valence-band top, and with the structures that the larger cell chose, the first cell alone gave (+2/0) at 2.31 eV; (0/−2) at 3.35 eV.", "The level (+2/0) takes more than one electron at once, but there the charge +1 lies 0.10 eV higher, so near that a negative U isn't shown. No negative state was found to be stable in the gap (though the crossing (0/−1) lies only 0.07 eV inside the conduction band).", "At a charge of +2, it has 4 S at 2.17 Å, where Zn had 4 S at 2.33 Å. At a charge of 0, it has 3 S at 2.31 Å, where Zn had 4 S at 2.33 Å (of which 1 S is now 3.56 Å away), and lies 1.4 Å off the site.", "At a charge of −2 it or the atoms near it can rearrange, but the best such structure that was found misses being stable by 0.32 eV where it comes nearest: it has 2 S at 2.24 to 2.60 Å and 2 Zn at 2.38 to 2.42 Å, where Zn had 4 S at 2.33 Å (of which 2 S are now 2.89 to 2.96 Å away), and lies 0.9 Å off the site, and one S atom has moved 1.1 Å away from the defect's site.", "At a charge of 0 the defect can capture a hole from the valence-band top, which frees 2.23 eV. The atoms then move, by 7.7 amu^½ Å in mass-weighted distance, and give 1.33 eV to phonons, so the emission peaks at 0.89 eV. Of that relaxation, 0.10 eV is the correction for the cell's size, mostly for the ions' polarisation beyond it. The motion and its forces are only those within the cell. By the forces that set off that motion, the phonons' mean energy is 25 meV, and so the Huang–Rhys factor is 54. That makes the band 0.43 eV wide at half its height in the cold, and 0.64 eV at 300 K. The two states' parabolas cross 0.15 eV up, which is the classical barrier to capture without light. Any error in HSE06's gap passes into these energies. This capture is at the level (+1/0), 2.23 eV above the valence-band top and 1.15 eV below the conduction-band bottom. That isn't among the levels above, since the state at a charge of +1 misses being stable by 0.10 eV where it comes nearest. In that state, with one unpaired electron and 73% of the atoms' spin on one Si and two S, it has 4 S at 2.26 to 2.35 Å, where Zn had 4 S at 2.33 Å. Stiff modes rule the phonons' mean energy, so the Huang–Rhys factor is a lower bound. In our tests of an earlier version of this method in GaN, emission peaks were 0.15 to 0.9 eV too low, or 4 to 26% of its gap.", "With the Fermi level at the valence-band top, the formation energy is 13.91 eV at a charge of −3 and 17.99 eV at −4. By these runs those charges are never stable, and in a larger cell the defect may not keep them.", "With the Fermi level less than 1.02 eV above the valence-band top its energy is below zero, so it would form until it had pushed the Fermi level back.", "HSE06 often makes so wide a gap too narrow, by a few tenths of an eV or, in the widest, by over 2 eV, so levels may lie further from one edge or both than is given, and one just inside the true gap may be missed. The edges' error also passes into the formation energies of charged states, and of those with a shallow or localised carrier.", "The chemical potentials rest on energies at 0 K in r²SCAN, by our DFT code, of the elements, the host and any competing phases, each relaxed within its symmetry and searched for lower magnetic states in small cells. Those phases were picked from lists of known and predicted crystals by earlier calculations and learned potentials' estimates, so one may have been missed. Unmeasured cells that seem to be only the host with a little of the guest weren't counted."], "on HSE06": ["Our DFT code then relaxed the perfect cell and seven of the defect's structures in HSE06, on the same lattice. The perfect cell's atoms hardly moved. The valence-band top is the perfect cell's highest level, moved by HSE06's step from its k-point to the true top, and the gap of 3.4 eV is HSE06's by our DFT code.", "At each structure's end our DFT code searched for a lower electronic state, with the net spin free. The atoms were held in that search, so it can miss a state that is lower only once they have moved. For the states that count it found none more than 0.03 eV lower.", "With r²SCAN, VASP also relaxed the states that are stable or nearly so in a larger supercell, of 128 atoms whose images lie 15.2 Å apart, and corrected them likewise. That changed their energies by −0.02 eV at +2, +0.07 eV at +1, +0.01 eV at 0, +0.02 eV at −1 and +0.39 eV at −2. HSE06 wasn't run in that cell, and its energies at those charges are given the same changes. Any other charge takes the change of the nearest one that was repeated, or of that one's earlier structure where the larger cell chose another.", "As the Fermi level rises through the gap, the defect's charge goes from +2 to 0. (+2/0) lies 2.39 eV above the valence-band top and 0.98 eV below the conduction-band bottom. It takes more than one electron at once (negative U), and there the charge +1 lies 0.16 eV higher. No negative state was found to be stable in the gap (though the crossing (0/−1) lies only 0.17 eV inside the conduction band).", "Counting from the valence-band top, the study from r²SCAN's energies, in the same gap, has (+2/0) at 2.32 eV.", "At a charge of +2, it has 4 S at 2.17 Å, where Zn had 4 S at 2.33 Å. At a charge of 0, it has 3 S at 2.29 Å, where Zn had 4 S at 2.33 Å (of which 1 S is now 3.53 Å away), and lies 1.4 Å off the site.", "At a charge of −2 it can rearrange, but the best such structure that was found misses being stable by 0.58 eV where it comes nearest: it has 2 S at 2.25 to 2.40 Å and 2 Zn at 2.40 to 2.45 Å, where Zn had 4 S at 2.33 Å (of which 2 S are now 2.98 to 3.11 Å away), and lies 0.9 Å off the site, and one S atom has moved 1.1 Å away from the defect's site.", "The defect's own relaxation in HSE06 gained 0.00 eV at +2, 0.01 eV at +1, 0.01 eV at 0, 0.01 eV at −1, 0.06 eV at −2, 0.02 eV at −3 and 0.16 eV at −4.", "The following capture's numbers are only for information, and aren't settled, since one of its two states isn't counted as stable. At a charge of 0 the defect can capture a hole from the valence-band top, which frees 2.23 eV. Of that relaxation, 0.10 eV is the correction for the cell's size, mostly for the ions' polarisation beyond it. The motion and its forces are only those within the cell. By the forces that set off that motion, the phonons' mean energy is 26 meV, and so the Huang–Rhys factor is 54. That makes the band 0.45 eV wide at half its height in the cold, and 0.66 eV at 300 K. The two states' parabolas cross 0.12 eV up, which is the classical barrier to capture without light. Any error in HSE06's gap passes into these energies. This capture is at the level (+1/0), 2.23 eV above the valence-band top and 1.15 eV below the conduction-band bottom. That isn't among the levels above, since the state at a charge of +1 misses being stable by 0.16 eV where it comes nearest. In that state, with one unpaired electron and 64% of the atoms' spin on one Si and two S, it has 4 S at 2.25 to 2.33 Å, where Zn had 4 S at 2.33 Å.", "HSE06 often makes so wide a gap too narrow, by a few tenths of an eV or, in the widest, by over 2 eV, so levels may lie further from one edge or both than is given, and one just inside the true gap may be missed."], "on DD-RSH-CAM": ["Our DFT code then relaxed the perfect cell and seven of the defect's structures in DD-RSH-CAM, on the same lattice. The perfect cell's atoms hardly moved. The valence-band top is the perfect cell's highest level, moved by DD-RSH-CAM's step from its k-point to the true top, and the gap of 4.1 eV is DD-RSH-CAM's by our DFT code. DD-RSH-CAM's share of exact exchange falls from 100% at short range to 18% at long range, which is the inverse of the crystal's electronic permittivity, and is half way between at 0.4 Å.", "At each structure's end our DFT code searched for a lower electronic state, with the net spin free. The atoms were held in that search, so it can miss a state that is lower only once they have moved. For the states that count it found none more than 0.03 eV lower.", "With r²SCAN, VASP also relaxed the states that are stable or nearly so in a larger supercell, of 128 atoms whose images lie 15.2 Å apart, and corrected them likewise. That changed their energies by −0.02 eV at +2, +0.07 eV at +1, +0.01 eV at 0, +0.02 eV at −1 and +0.39 eV at −2. DD-RSH-CAM wasn't run in that cell, and its energies at those charges are given the same changes. Any other charge takes the change of the nearest one that was repeated, or of that one's earlier structure where the larger cell chose another.", "As the Fermi level rises through the gap, the defect's charge goes from +2 to 0, then −1. (+2/0) lies 2.87 eV above the valence-band top and 1.22 eV below the conduction-band bottom. It takes more than one electron at once (negative U), and there the charge +1 lies 0.17 eV higher. (0/−1) lies 4.06 eV above the valence-band top and 0.04 eV below the conduction-band bottom.", "Counting from the valence-band top, the study from r²SCAN's energies, in HSE06's gap of 3.4 eV, has (+2/0) at 2.32 eV. That puts (+2/0) 1.05 eV below HSE06's conduction-band bottom.", "At a charge of +2, it has 4 S at 2.14 Å, where Zn had 4 S at 2.33 Å. At a charge of 0, it has 3 S at 2.27 Å, where Zn had 4 S at 2.33 Å (of which 1 S is now 3.51 Å away), and lies 1.4 Å off the site. At a charge of −1, with one unpaired electron and 47% of the atoms' spin on one Si, it has 3 S at 2.38 to 2.43 Å, where Zn had 4 S at 2.33 Å (of which 1 S is now 3.13 Å away), and lies 1.0 Å off the site.", "At a charge of −2 it can rearrange, but the best such structure that was found misses being stable by 0.27 eV where it comes nearest: it has 2 S at 2.24 to 2.38 Å and 2 Zn at 2.45 Å, where Zn had 4 S at 2.33 Å (of which 2 S are now 2.99 to 3.13 Å away), and lies 1.0 Å off the site, and one S atom has moved 1.1 Å away from the defect's site.", "The defect's own relaxation in DD-RSH-CAM gained 0.01 eV at +2, 0.03 eV at +1, 0.03 eV at 0, 0.02 eV at −1, 0.14 eV at −2, 0.07 eV at −3 and 0.30 eV at −4.", "The following capture's numbers are only for information, and aren't settled, since one of its two states isn't counted as stable. At a charge of 0 the defect can capture a hole from the valence-band top, which frees 2.70 eV. Of that relaxation, 0.11 eV is the correction for the cell's size, mostly for the ions' polarisation beyond it. The motion and its forces are only those within the cell. By the forces that set off that motion, the phonons' mean energy is 27 meV, and so the Huang–Rhys factor is 52. That makes the band 0.46 eV wide at half its height in the cold, and 0.66 eV at 300 K. The two states' parabolas cross 0.30 eV up, which is the classical barrier to capture without light. Any error in DD-RSH-CAM's gap passes into these energies. That isn't among the levels above, since the state at a charge of +1 misses being stable by 0.17 eV where it comes nearest. In that state, with one unpaired electron and 65% of the atoms' spin on one Si and two S, it has 4 S at 2.23 to 2.30 Å, where Zn had 4 S at 2.33 Å.", "The level (0/−1) lies so near the conduction-band bottom that the charge −1 may not be stable."]}, "run_times": ["HSE06 single point, with a search for lower states, in our DFT code, 2 runs (54 atoms): 110 to 116 s each on 8 vCPUs (AMD EPYC).", "HSE06 relaxation, with a search for lower states, in our DFT code, 10 runs (54 atoms): 53 to 524 s each on 8 vCPUs (AMD EPYC, Intel Xeon).", "HSE06 band edges of the host in our DFT code (2 atoms): 4 s on 16 vCPUs (AMD EPYC).", "DD-RSH-CAM single point, with a search for lower states, in our DFT code, 2 runs (54 atoms): 161 to 165 s each on 8 vCPUs (AMD EPYC).", "DD-RSH-CAM relaxation, with a search for lower states, in our DFT code, 10 runs (54 atoms): 70 to 644 s each on 8 vCPUs (AMD EPYC, Intel Xeon).", "DD-RSH-CAM band edges of the host in our DFT code (2 atoms): 7 s on 16 vCPUs (AMD EPYC).", "HSE06 single point of a reference in our DFT code, 2 runs (2 atoms): 7 to 15 s each on 8 vCPUs (AMD EPYC).", "r²SCAN single point, with a search for lower states, in our DFT code, 3 runs (54 atoms): 26 to 119 s each on 8 vCPUs (AMD EPYC, Intel Xeon).", "r²SCAN single point of a reference in our DFT code, 2 runs (2 atoms): 2 to 3 s each on 8 vCPUs (AMD EPYC).", "G₀W₀ of the host in our DFT code (2 atoms): 7 s on 16 vCPUs (AMD EPYC).", "G₀W₀ of a doped supercell in our DFT code, 2 runs (54 atoms): 143 to 166 s each on 16 vCPUs (Intel Xeon)."]}